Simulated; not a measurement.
{"formula": "ZrO2", "space_group": "P2_1/c", "property": "a dopant's or impurity's charge states, levels and formation energy", "of": {"defect": "Nb on Zr's site"}, "series": ["Guests on Zr's site in ZrO2 (P2_1/c)", "Nb on Zr's site in different crystals"], "results": {"r²SCAN": {"method": {"name": "r²SCAN supercell at one k-point, searched from several starting structures in PBEsol, corrected for its size, and set against HSE06's band edges, with the energies of the states that are stable or nearly so from a larger supercell of 144 atoms", "program": "VASP 6.6.1 for the supercells and the alignment of the band edges, and our DFT code for the host's permittivities, gap in HSE06 and competing phases, with our own scripts for the search, the relaxations and the size correction", "known_error": "As it's run here, against 33 measured levels of 4d and 5d metals on a site (21 in Si or Ge), this method was 0.18 eV off on average, or 14% of the gap (35% at worst), and mostly too high, where guessing mid-gap is 26% off. Any that it didn't find in the gap (5) count as at its edge. That passed our mark. As it's run here, 16 levels of single donors were 0.12 eV from measured ones on average, or 39% of their mean depth. It gave no value for 4 more, which may be the harder ones. The tests of the method as it's run here weren't blind: the calculation, and our rules for which values count, were refined after results on those cases had been seen, though nothing was fitted to them. With earlier builds and no larger supercell, a blind test missed our pass mark on 20 donors, whose depths were 0.15 eV from measured ones on average (75% of the mean depth). Formation energies were checked only for 8 interstitial 3d metals in Si, and were 0.43 eV (16%) from measured ones on average, and mostly too low.", "formation_energies": "They are VASP's, all shifted by under 0.01 eV, which is our DFT code's difference from it on single points at a charge of +1, each with its own elements. That is because VASP's PAW files here are lighter."}, "values": {"host_band_gap_in_HSE06_eV": 5.21, "stable_charges": [1, 0, -1], "transition_levels": [{"charges": "+1/0", "above_valence_band_eV": 3.92, "below_conduction_band_eV": 1.28}, {"charges": "0/-1", "above_valence_band_eV": 4.42, "below_conduction_band_eV": 0.79}], "formation_energy_with_fermi_level_at_valence_band_top_eV": {"+1": -3.49, "0": 0.43, "-1": 4.84, "-3": 15.73}, "formation_energy_with_fermi_level_in_mid_gap_eV": -0.89, "growth_for_these_energies": {"favours_the_defect": "most", "chemical_potentials_from_elements_at_0_K_eV": {"Nb": -0.77, "Zr": -3.63}, "in_equilibrium_with": ["solid NbO₂ from the Materials Project"]}, "unpaired_electrons": {"+1": 0, "0": 1, "-1": 2}, "capture_of_a_carrier": {"charge_before": 0, "captures": "hole", "zero_phonon_line_eV": 3.92, "relaxation_energy_eV": 0.81, "mean_phonon_energy_meV": 79, "huang_rhys_factor": 10.2, "classical_barrier_to_nonradiative_capture_eV": 3.01, "emission_peak_if_radiative_eV": 3.12, "emission_width_at_300_K_eV": 0.62}}, "bader_charges": {"method": "Bader's partition of r²SCAN's density in our DFT code, on VASP's structures and spins, in units of e. They are usually much smaller than formal charges.", "by_the_cell's_charge": {"+1": {"guest": 2.88, "atom_that_it_replaces": 2.69, "nearest_neighbours": [{"element": "O", "count": 7, "mean_charge": -1.3, "in_the_perfect_crystal": -1.35}]}, "0": {"guest": 2.53, "atom_that_it_replaces": 2.69, "nearest_neighbours": [{"element": "O", "count": 7, "mean_charge": -1.32, "in_the_perfect_crystal": -1.35}]}, "−1": {"guest": 2.16, "atom_that_it_replaces": 2.69, "nearest_neighbours": [{"element": "O", "count": 7, "mean_charge": -1.34, "in_the_perfect_crystal": -1.35}]}}}, "second_code": {"method": "Our DFT code repeated the stable states in r²SCAN as single points on VASP's structures and spins, with its own PAW files and its own energies of the elements. It then searched each for a lower electronic state, with the spin free and the atoms held. The structures, the band edges, any change in a larger supercell and any hydrogen-like estimate are taken from the first calculation, so those aren't checked.", "levels_above_valence_band": {"(+1/0)": {"VASP_eV": 3.92, "dft_eV": 3.92, "difference_as_percent_of_the_gap": -0.1}, "(0/−1)": {"VASP_eV": 4.42, "dft_eV": 4.41, "difference_as_percent_of_the_gap": -0.1}}, "formation_energy_from_the_elements_in_mid_gap": {"VASP_eV": 1.97, "dft_eV": 1.97, "difference_as_percent": 0.2}, "search_by_charge": {"+1": "It found no state more than 0.05 eV lower.", "0": "It found no state more than 0.05 eV lower.", "−1": "It found no state more than 0.05 eV lower."}}, "g0w0": {"method": "Our DFT code ran G₀W₀ from r²SCAN, without spin–orbit coupling, on the host's own cell, with a k-mesh of 3×3×3, and on the defect's closed shells, with the supercell's 72 sites and one k-point. A closed shell's quasiparticle gives the level with the atoms held, and our own code corrects that for the cell's size, taking its charge as a point. VASP's energy of the relaxation that follows is added where an electron leaves, and subtracted where one arrives. A level that takes several electrons at once is the mean of its steps. These levels weren't converged in the cell's size or checked against measurements, and a d or f level can depend strongly on the functional from which G₀W₀ starts.", "host's_gap_eV": 5.5, "levels": {"(+1/0)": {"r²SCAN's_level_as_percent_of_HSE06's_gap": 75, "G₀W₀'s_level_above_its_valence_band_eV": 3.91, "as_percent_of_its_gap": 71, "steps": [{"from_charge": 1, "to_charge": 0, "G₀W₀'s_level_with_the_atoms_held_eV": 4.62, "r²SCAN's_relaxation_energy_eV": 0.72}]}}}}, "HSE06": {"method": {"name": "HSE06 supercell at one k-point, with the atoms relaxed from where r²SCAN left them after a search in PBEsol, and corrected for its size, with r²SCAN's changes of energy in a larger supercell of 144 atoms", "program": "Our DFT code, after the semilocal runs in VASP 6.6.1, with our own scripts for the search, the relaxations and the size correction", "known_error": "As it's run here, against 33 measured levels of 4d and 5d metals on a site (21 in Si or Ge), this method was 0.12 eV off on average, or 10% of the gap (32% at worst), and mostly too high, where guessing mid-gap is 26% off. Any that it didn't find in the gap (6) count as at its edge. That passed our mark. As it's run here, 19 levels of single donors were 0.10 eV from measured ones on average, or 32% of their mean depth. It gave no value for 1 more, which may be the harder ones. The tests of the method as it's run here weren't blind: the calculation, and our rules for which values count, were refined after results on those cases had been seen, though nothing was fitted to them. With an earlier build of VASP, no larger supercell and the atoms held, a blind test missed our pass mark on 20 donors, whose depths were 0.13 eV from measured ones on average (59% of the mean depth)."}, "values": {"host_band_gap_eV": 5.29, "stable_charges": [1, 0, -1], "transition_levels": [{"charges": "+1/0", "above_valence_band_eV": 3.84, "below_conduction_band_eV": 1.45}, {"charges": "0/-1", "above_valence_band_eV": 4.46, "below_conduction_band_eV": 0.82}], "capture_of_a_carrier": {"charge_before": 0, "captures": "hole", "zero_phonon_line_eV": 3.84, "relaxation_energy_eV": 0.92, "mean_phonon_energy_meV": 79, "huang_rhys_factor": 11.6, "classical_barrier_to_nonradiative_capture_eV": 2.32, "emission_peak_if_radiative_eV": 2.92, "emission_width_at_300_K_eV": 0.67}}}, "DD-RSH-CAM": {"method": {"name": "DD-RSH-CAM supercell at one k-point, with the atoms relaxed from where r²SCAN left them after a search in PBEsol, and corrected for its size, with r²SCAN's changes of energy in a larger supercell of 144 atoms", "program": "Our DFT code, after the semilocal runs in VASP 6.6.1, with our own scripts for the search, the relaxations and the size correction", "known_error": "As it's run here, against 31 measured levels of 4d and 5d metals on a site (21 in Si or Ge), this method was 0.17 eV off on average, or 13% of the gap (32% at worst), and mostly too high, where guessing mid-gap is 25% off. Any that it didn't find in the gap (6) count as at its edge. That passed our mark. It gave no value for 2 more. As it's run here, 20 levels of single donors were 0.15 eV from measured ones on average, or 50% of their mean depth, and mostly too deep. The tests of the method as it's run here weren't blind: the calculation, and our rules for which values count, were refined after results on those cases had been seen, though nothing was fitted to them. With an earlier build of VASP, no larger supercell and the atoms held, a blind test missed our pass mark on 17 donors, whose depths were 0.19 eV from measured ones on average (79% of the mean depth)."}, "values": {"host_band_gap_eV": 6.33, "stable_charges": [1, 0, -1], "transition_levels": [{"charges": "+1/0", "above_valence_band_eV": 4.39, "below_conduction_band_eV": 1.94}, {"charges": "0/-1", "above_valence_band_eV": 5.02, "below_conduction_band_eV": 1.31}], "capture_of_a_carrier": {"charge_before": 0, "captures": "hole", "zero_phonon_line_eV": 4.39, "relaxation_energy_eV": 1.0, "mean_phonon_energy_meV": 81, "huang_rhys_factor": 12.5, "classical_barrier_to_nonradiative_capture_eV": 2.84, "emission_peak_if_radiative_eV": 3.38, "emission_width_at_300_K_eV": 0.7}}}}, "agreement": "The functionals r²SCAN, HSE06 and DD-RSH-CAM agree that this defect can turn positive (a donor level) or negative (an acceptor level), and that it is stable at a charge of +1, 0 and −1. A level counts here however deep it is, and needn't dope the crystal. Of the levels that can be compared, (+1/0) differs most: r²SCAN, HSE06 and DD-RSH-CAM put it 75%, 73% and 69% of the way up their gaps, and differ by 6% of the gap. These results aren't independent: the hybrids start from r²SCAN's structures and spins, or from each other's, and try no other charge, and r²SCAN takes HSE06's band edges.", "formation_energy_from_the_elements_in_mid_gap": {"about": "The guest comes from its element at 0 K, and any atom that it replaces returns to its own, so no compound limits their chemical potentials. The Fermi level is in the middle of HSE06's gap, and each method has its own lowest charge there. The elements have r²SCAN's structures and magnetic orders in each method, but for weak moments and moves worth under 0.05 eV, and any change that r²SCAN found in a larger supercell is added in each. Unless it's noted otherwise, the r²SCAN and rev-vdW-DF2 values are VASP's, shifted by our DFT code's difference from it on single points in r²SCAN. The HSE06 value comes from the same code and supercells as its levels, with no dispersion forces. The rev-vdW-DF2 value comes from single points in VASP on r²SCAN's structures and spins, at each charge within 0.5 eV of the lowest in r²SCAN. HSE06's and rev-vdW-DF2's formation energies haven't been checked against measurements. HSE06's value rests on elemental Nb and Zr, and a hybrid is poorly suited to a metal with partly filled d bands.", "r²SCAN": {"program": "VASP, shifted towards our DFT code", "charge": 1, "energy_eV": 1.97}, "HSE06": {"program": "our DFT code", "charge": 1, "energy_eV": 2.03, "by_charge_with_fermi_level_at_valence_band_top_eV": {"+1": -0.62, "0": 3.22, "−1": 7.68}}, "rev-vdW-DF2": {"program": "VASP, shifted towards our DFT code", "charge": 1, "energy_eV": 1.97}, "agreement": {"on_the_sign": "they agree", "spread_eV": 0.06, "spread_as_percent_of_the_mean_size": 3}}, "explaining_quantities": {"about": "These are for the first supercell, and the charges that came out stable, except those whose energy is only an estimate. Each functional relaxes from the last one's structure, and stops once it's predicted to gain under 8 meV more (16 in r²SCAN, after its first step), so distances may be a few hundredths of an Å off its own minimum, or still the last one's. One k-point can split bonds that should be equal, by as much as 6% for a soft centre in a narrow gap, and so a splitting of that size doesn't show a real distortion. A guest's move off its site may be false too. Orbitals are Kohn–Sham ones at the supercell's one k-point, which misses the band edges, and count from that functional's own valence-band top with no correction for the cell's charge, so they aren't transition levels. The nearest atoms needn't all be bonded.", "host_band_edges_on_r²SCAN's_structure_with_the_mean_potentials_aligned": {"r²SCAN": {"valence_band_top_eV": 0.0, "conduction_band_bottom_eV": 4.15}, "HSE06": {"valence_band_top_eV": -0.7, "conduction_band_bottom_eV": 4.51}}, "host_static_permittivity_in_r²SCAN_principal_values": [16.5, 21.0, 22.8], "r²SCAN": {"moments_and_shares": "within VASP's atomic spheres", "nearest_atoms_of_the_replaced_atom_Å": {"O": [2.06, 2.07, 2.15, 2.16, 2.17, 2.26, 2.26]}, "by_charge": {"+1": {"no_atom_moved_in_this_functional": true, "nearest_atoms_Å": {"O": [1.93, 1.97, 2.06, 2.08, 2.08, 2.2, 2.25]}, "guest_off_its_site_Å": 0.03, "largest_move_of_a_host_atom_Å": 0.12, "the_cell's_moment_μB": 0, "highest_filled_orbital": {"eV": -0.06, "percent_on_the_guest": 0}, "lowest_empty_orbital": {"eV": 3.5, "percent_on_the_guest": 72}}, "0": {"nearest_atoms_Å": {"O": [2.01, 2.05, 2.08, 2.14, 2.15, 2.24, 2.26]}, "guest_off_its_site_Å": 0.03, "largest_move_of_a_host_atom_Å": 0.06, "the_cell's_moment_μB": 1, "moment_on_the_guest_μB": 0.72, "highest_filled_orbital": {"eV": 3.16, "percent_on_the_guest": 74}, "lowest_empty_orbital": {"eV": 3.83, "percent_on_the_guest": 67}}, "-1": {"nearest_atoms_Å": {"O": [2.1, 2.11, 2.13, 2.21, 2.21, 2.25, 2.28]}, "guest_off_its_site_Å": 0.06, "largest_move_of_a_host_atom_Å": 0.1, "the_cell's_moment_μB": 2, "moment_on_the_guest_μB": 1.32, "highest_filled_orbital": {"eV": 3.5, "percent_on_the_guest": 73}, "lowest_empty_orbital": {"eV": 4.34, "percent_on_the_guest": 1}}}}, "HSE06": {"moments_and_shares": "Hirshfeld's and Voronoi's, in our DFT code", "nearest_atoms_of_the_replaced_atom_Å": {"O": [2.06, 2.06, 2.15, 2.15, 2.17, 2.26, 2.27]}, "by_charge": {"+1": {"nearest_atoms_Å": {"O": [1.92, 1.96, 2.05, 2.07, 2.07, 2.2, 2.27]}, "guest_off_its_site_Å": 0.04, "largest_move_of_a_host_atom_Å": 0.12, "the_cell's_moment_μB": 0, "highest_filled_orbital": {"eV": -0.06, "percent_on_the_guest": 0}, "lowest_empty_orbital": {"eV": 4.72, "percent_on_the_guest": 56}}, "0": {"nearest_atoms_Å": {"O": [2.01, 2.05, 2.08, 2.14, 2.15, 2.24, 2.27]}, "guest_off_its_site_Å": 0.03, "largest_move_of_a_host_atom_Å": 0.06, "the_cell's_moment_μB": 1, "moment_on_the_guest_μB": 0.77, "highest_filled_orbital": {"eV": 3.16, "percent_on_the_guest": 64}, "lowest_empty_orbital": {"eV": 5.08, "percent_on_the_guest": 50}}, "-1": {"nearest_atoms_Å": {"O": [2.11, 2.13, 2.13, 2.22, 2.23, 2.26, 2.29]}, "guest_off_its_site_Å": 0.06, "largest_move_of_a_host_atom_Å": 0.11, "the_cell's_moment_μB": 2, "moment_on_the_guest_μB": 1.47, "highest_filled_orbital": {"eV": 3.68, "percent_on_the_guest": 63}, "lowest_empty_orbital": {"eV": 5.48, "percent_on_the_guest": 1}}}}, "DD-RSH-CAM": {"moments_and_shares": "Hirshfeld's and Voronoi's, in our DFT code", "nearest_atoms_of_the_replaced_atom_Å": {"O": [2.05, 2.07, 2.14, 2.14, 2.16, 2.27, 2.29]}, "by_charge": {"+1": {"nearest_atoms_Å": {"O": [1.91, 1.95, 2.04, 2.05, 2.05, 2.2, 2.29]}, "guest_off_its_site_Å": 0.04, "largest_move_of_a_host_atom_Å": 0.13, "the_cell's_moment_μB": 0, "highest_filled_orbital": {"eV": -0.07, "percent_on_the_guest": 0}, "lowest_empty_orbital": {"eV": 5.79, "percent_on_the_guest": 56}}, "0": {"nearest_atoms_Å": {"O": [2.0, 2.05, 2.07, 2.13, 2.16, 2.25, 2.29]}, "guest_off_its_site_Å": 0.03, "largest_move_of_a_host_atom_Å": 0.05, "the_cell's_moment_μB": 1, "moment_on_the_guest_μB": 0.79, "highest_filled_orbital": {"eV": 3.16, "percent_on_the_guest": 65}, "lowest_empty_orbital": {"eV": 6.1, "percent_on_the_guest": 50}}, "-1": {"nearest_atoms_Å": {"O": [2.11, 2.13, 2.14, 2.21, 2.23, 2.28, 2.3]}, "guest_off_its_site_Å": 0.05, "largest_move_of_a_host_atom_Å": 0.11, "the_cell's_moment_μB": 2, "moment_on_the_guest_μB": 1.53, "highest_filled_orbital": {"eV": 3.71, "percent_on_the_guest": 66}, "lowest_empty_orbital": {"eV": 6.53, "percent_on_the_guest": 1}}}}}, "structure": {"host": {"relaxed_in": "r²SCAN", "relaxed_by": "our DFT code", "cell": {"a": 5.153, "b": 5.225, "c": 5.33, "beta": 99.41}, "sites": [["Zr", "4e", 0.2239, 0.0421, 0.2903], ["O", "4e", 0.0504, 0.7427, 0.5221], ["O", "4e", 0.4311, 0.167, 0.6554]], "starting_structure": "a measured one from the Crystallography Open Database"}, "defect_in_r²SCAN": {"supercell_vectors_Å": [[6.014, -5.225, -5.27], [6.014, 5.225, -5.27], [3.43, 0.0, 10.51]], "the_16_nearest_atoms_from_the_guest_by_charge_Å": {"+1": [["O", 1.14, 1.42, -0.66], ["O", 1.61, -1.09, 0.26], ["O", -0.63, -1.44, -1.33], ["O", 0.7, 0.6, 1.86], ["O", -1.53, 1.05, 0.94], ["O", -1.13, 1.01, -1.6], ["O", -1.08, -1.56, 1.22], ["Zr", 2.47, -0.46, 2.22], ["Zr", 0.4, 2.15, -2.64], ["Zr", -0.45, 2.16, 2.63], ["Zr", -2.27, 2.6, -0.42], ["Zr", -2.24, -2.63, -0.39], ["Zr", -2.69, -0.48, 2.23], ["Zr", -1.83, -0.46, -3.04], ["O", -3.45, -1.14, 0.33], ["O", 2.15, -1.98, -2.33]], "0": [["O", 1.16, 1.47, -0.73], ["O", 1.68, -1.14, 0.26], ["O", 0.71, 0.6, 1.87], ["O", -0.6, -1.49, -1.42], ["O", -1.58, 1.09, 0.98], ["O", -1.13, 1.02, -1.64], ["O", -1.08, -1.57, 1.21], ["Zr", 2.48, -0.46, 2.17], ["Zr", -0.44, 2.15, 2.61], ["Zr", 0.43, 2.15, -2.65], ["Zr", -2.21, -2.6, -0.43], ["Zr", -2.23, 2.58, -0.44], ["Zr", -2.66, -0.46, 2.19], ["Zr", -1.79, -0.46, -3.06], ["O", -3.43, -1.12, 0.29], ["O", 1.3, -1.98, 2.9]], "-1": [["O", 1.77, -1.1, 0.24], ["O", 1.23, 1.55, -0.74], ["O", 0.78, 0.65, 1.87], ["O", -1.61, 1.13, 1.01], ["O", -0.59, -1.53, -1.49], ["O", -1.04, -1.59, 1.2], ["O", -1.14, 1.05, -1.67], ["Zr", 2.52, -0.44, 2.14], ["Zr", -2.16, -2.58, -0.45], ["Zr", -2.16, 2.58, -0.44], ["Zr", -0.39, 2.16, 2.6], ["Zr", 0.49, 2.14, -2.63], ["Zr", -2.61, -0.44, 2.18], ["Zr", -1.74, -0.44, -3.07], ["O", -3.39, -1.1, 0.28], ["O", 1.35, -1.96, 2.88]]}}}, "notes": {"on all the methods": ["Charges from +1 to −3 were calculated, in a supercell of 72 atoms whose images lie 9.6 Å apart. There, at one mean-value k-point, away from Γ, VASP relaxed 58 defect structures with PBEsol, and then, with r²SCAN, the best at each charge that the defect held. A relaxation stops, often at its first step in the second functional, once it is predicted to gain under 4 meV more in the first or 8 meV in the second (16 after its first step), and that gain is counted. One that runs out of steps may have up to 50 meV left. The size correction (after Kumagai and Oba) uses a static permittivity of 17 to 23 by axis. Of the structures in PBEsol, 16 began from random distortions, at charges of +1, 0, −1 and −3. Where PBEsol left other forms near the best there, the lowest few were relaxed in r²SCAN too. That stage found no clearly lower state that is counted.", "Only the nearest neighbours are listed, so longer bonds may be left out.", "Every value leaves out spin–orbit coupling, which in r²SCAN hardly changes the host's gap.", "The host was relaxed with its symmetry kept. On a coarser k-mesh that both codes took, VASP's gap with the supercell's PAW files differs from our DFT code's in HSE06 by +0.003 eV (+0.1%), and in DD-RSH-CAM by +0.014 eV (+0.2%).", "DD-RSH-CAM's share of exact exchange comes from the electronic permittivity in r²SCAN, and wasn't made self-consistent. Fitted to the screening in the random-phase approximation on r²SCAN's bands, its inverse range is 1.47 Å⁻¹.", "The search can still miss a lower structure. In 91 settled defects of a random sample, twelve further random starting structures at each charge that they held lowered the least energy at some Fermi level by over 0.1 eV in 11, in r²SCAN's first supercell. The median of those falls was 0.4 eV (17% of the gap), and the largest 1.9 eV. Counting unstable charges too, 27 of 424 states fell by over 0.1 eV. This record's values include no such further random structures.", "To scale any error here, 0.1 eV is 1.9% of this crystal's gap in HSE06. The tests and other runs of ours that the methods' notes cite mostly used earlier builds of the programs."], "on r²SCAN": ["Aligned by the mean electrostatic potential, HSE06's valence-band top lies 0.70 eV below r²SCAN's, and its conduction-band bottom 0.36 eV above r²SCAN's, whose gap is 4.15 eV with the supercell's settings. Unless it is said below, a deep level stays put while those edges move, so its depth changes by that edge's shift.", "With r²SCAN, VASP also relaxed the states that are stable or nearly so in a larger supercell, of 144 atoms whose images lie 12.5 Å apart, and corrected them likewise. That changed their energies by 0.00 eV at +1, 0.00 eV at 0 and +0.01 eV at −1. The results include those changes, while the structures and the relaxation that follows a capture are the first cell's. Any other charge takes the change of the nearest one that was repeated. Counting from the valence-band top, the first cell alone gave (+1/0) at 3.92 eV; (0/−1) at 4.41 eV.", "At a charge of +1, it has 7 O at 1.93 to 2.25 Å, where Zr had 7 O at 2.05 to 2.27 Å. At a charge of 0, with one unpaired electron and 86% of the atoms' spin on one Nb, it has 7 O at 2.01 to 2.26 Å, where Zr had 7 O at 2.05 to 2.27 Å. At a charge of −1, with two unpaired electrons and 81% of the atoms' spin on one Nb, it has 7 O at 2.10 to 2.28 Å, where Zr had 7 O at 2.05 to 2.27 Å.", "At a charge of 0 the defect can capture a hole from the valence-band top, which frees 3.92 eV. The atoms then move, by 1.1 amu^½ Å in mass-weighted distance, and give 0.81 eV to phonons, so the emission peaks at 3.12 eV. Of that relaxation, 0.32 eV is the correction for the cell's size, mostly for the ions' polarisation beyond it. The motion and its forces are only those within the cell. By the forces that set off that motion, the phonons' mean energy is 79 meV, and so the Huang–Rhys factor is 10. That makes the band 0.59 eV wide at half its height in the cold, and 0.62 eV at 300 K. The two states' parabolas cross 3.0 eV up, which is the classical barrier to capture without light. Any error in HSE06's gap passes into these energies. Stiff modes rule the phonons' mean energy, so the Huang–Rhys factor is a lower bound. This isn't the light of a transition within Nb's own d or f shells, which wasn't calculated. The hole is taken from its band's edge, though by this method it first traps itself in this crystal, by 0.38 eV, which would lower the zero-phonon line by as much. In our tests of an earlier version of this method in GaN, emission peaks were 0.15 to 0.9 eV too low, or 4 to 26% of its gap.", "Where Nb has a partly filled d or f shell, its levels are less sure, since r²SCAN misplaces such a shell.", "O₂ is taken as no richer than at 1000 K and 1 bar, and all else is at 0 K. With the Fermi level less than 3.49 eV above the valence-band top, or less than 0.36 eV below the conduction-band bottom, its energy is below zero, so it would form until it had pushed the Fermi level back.", "HSE06 often makes so wide a gap too narrow, by a few tenths of an eV or, in the widest, by over 2 eV, so levels may lie further from one edge or both than is given, and one just inside the true gap may be missed. The edges' error also passes into the formation energies of charged states, and of those with a shallow or localised carrier.", "The chemical potentials rest on energies at 0 K in r²SCAN, by our DFT code, of the elements, the host and any competing phases, each relaxed within its symmetry and searched for lower magnetic states in small cells. Those phases were picked from lists of known and predicted crystals by earlier calculations and learned potentials' estimates, so one may have been missed. Unmeasured cells that seem to be only the host with a little of the guest weren't counted.", "The formation energy depends only on the difference between the two chemical potentials, and other pairs may give the same."], "on HSE06": ["Our DFT code then relaxed the perfect cell and four of the defect's structures in HSE06, on the same lattice. The perfect cell's atoms moved by up to 0.01 Å, which gained 0.04 eV, and the defect's structures were given the same moves beforehand. The valence-band top and the gap of 5.29 eV are HSE06's by our DFT code for the crystal's own cell, whose atoms were relaxed likewise, but on a k-mesh and with its symmetry kept. That widened the gap by 0.08 eV.", "At each structure's end our DFT code searched for a lower electronic state, with the net spin free. The atoms were held in that search, so it can miss a state that is lower only once they have moved. At a charge of −3 the state that counts is that search's, with opposed moments and no net spin, and lies 0.07 eV below the state with no net spin from which the search began, which is part of its gain on relaxing.", "With r²SCAN, VASP also relaxed the states that are stable or nearly so in a larger supercell, of 144 atoms whose images lie 12.5 Å apart, and corrected them likewise. That changed their energies by 0.00 eV at +1, 0.00 eV at 0 and +0.01 eV at −1. HSE06 wasn't run in that cell, and its energies at those charges are given the same changes. Any other charge takes the change of the nearest one that was repeated.", "As the Fermi level rises through the gap, the defect's charge goes from +1 to 0, then −1. (+1/0) lies 3.84 eV above the valence-band top and 1.45 eV below the conduction-band bottom. (0/−1) lies 4.46 eV above the valence-band top and 0.82 eV below the conduction-band bottom.", "Counting from the valence-band top, the study from r²SCAN's energies, in HSE06's gap of 5.21 eV on r²SCAN's structure, has (+1/0) at 3.92 eV; (0/−1) at 4.42 eV.", "At a charge of +1, it has 7 O at 1.92 to 2.27 Å, where Zr had 7 O at 2.05 to 2.27 Å. At a charge of 0, with one unpaired electron and 77% of the atoms' spin on one Nb, it has 7 O at 2.01 to 2.27 Å, where Zr had 7 O at 2.05 to 2.27 Å. At a charge of −1, with two unpaired electrons and 74% of the atoms' spin on one Nb, it has 7 O at 2.11 to 2.29 Å, where Zr had 7 O at 2.05 to 2.27 Å.", "The defect's own relaxation in HSE06 gained 0.01 eV at +1, 0.01 eV at 0, 0.02 eV at −1 and 0.19 eV at −3.", "At a charge of 0 the defect can capture a hole from the valence-band top, which frees 3.84 eV. The atoms then move, by 1.2 amu^½ Å in mass-weighted distance, and give 0.92 eV to phonons, so the emission peaks at 2.92 eV. Of that relaxation, 0.35 eV is the correction for the cell's size, mostly for the ions' polarisation beyond it. The motion and its forces are only those within the cell. By the forces that set off that motion, the phonons' mean energy is 79 meV, and so the Huang–Rhys factor is 12. That makes the band 0.64 eV wide at half its height in the cold, and 0.67 eV at 300 K. The two states' parabolas cross 2.3 eV up, which is the classical barrier to capture without light. Any error in HSE06's gap passes into these energies. Stiff modes rule the phonons' mean energy, so the Huang–Rhys factor is a lower bound. This isn't the light of a transition within Nb's own d or f shells, which wasn't calculated. This hybrid's light, as it's calculated here, wasn't checked against measurement.", "Where Nb has a partly filled d or f shell, its levels are less sure, since its starting structures and spins come from semilocal functionals, and a hybrid too can misplace such a shell.", "HSE06 often makes so wide a gap too narrow, by a few tenths of an eV or, in the widest, by over 2 eV, so levels may lie further from one edge or both than is given, and one just inside the true gap may be missed."], "on DD-RSH-CAM": ["Our DFT code then relaxed the perfect cell and four of the defect's structures in DD-RSH-CAM, on the same lattice. The perfect cell's atoms moved by up to 0.06 Å, which gained 0.17 eV, and the defect's structures were given the same moves beforehand. The valence-band top and the gap of 6.33 eV are DD-RSH-CAM's by our DFT code for the crystal's own cell, whose atoms were relaxed likewise, but on a k-mesh and with its symmetry kept. That widened the gap by 0.17 eV. DD-RSH-CAM's share of exact exchange falls from 100% at short range to 21% at long range, which is the inverse of the crystal's electronic permittivity, and is half way between at 0.3 Å. Where a band edge is made of d levels whose shell isn't full, DD-RSH-CAM's gap can be far too wide: by 1 to 3 eV in the monoxides from MnO to NiO (Liu et al., 2020, J. Phys.: Condens. Matter 32, 015502). In our tests it is 0.7 eV too wide in TiO₂, whose shell is empty, and in LiCoO₂, whose cobalt has no moment, it is 6.5 eV where HSE06 gives 4.2.", "At each structure's end our DFT code searched for a lower electronic state, with the net spin free. The atoms were held in that search, so it can miss a state that is lower only once they have moved. At a charge of −3 the state that counts is that search's, with opposed moments and no net spin, and lies 0.23 eV below the state with no net spin from which the search began, which is part of its gain on relaxing.", "With r²SCAN, VASP also relaxed the states that are stable or nearly so in a larger supercell, of 144 atoms whose images lie 12.5 Å apart, and corrected them likewise. That changed their energies by 0.00 eV at +1, 0.00 eV at 0 and +0.01 eV at −1. DD-RSH-CAM wasn't run in that cell, and its energies at those charges are given the same changes. Any other charge takes the change of the nearest one that was repeated.", "As the Fermi level rises through the gap, the defect's charge goes from +1 to 0, then −1. (+1/0) lies 4.39 eV above the valence-band top and 1.94 eV below the conduction-band bottom. (0/−1) lies 5.02 eV above the valence-band top and 1.31 eV below the conduction-band bottom.", "Counting from the valence-band top, the study from r²SCAN's energies, in HSE06's gap of 5.2 eV, has (+1/0) at 3.92 eV; (0/−1) at 4.42 eV. That puts (+1/0) 1.28 eV and (0/−1) 0.79 eV below HSE06's conduction-band bottom.", "At a charge of +1, it has 7 O at 1.91 to 2.29 Å, where Zr had 7 O at 2.05 to 2.30 Å. At a charge of 0, with one unpaired electron and 79% of the atoms' spin on one Nb, it has 7 O at 2.00 to 2.29 Å, where Zr had 7 O at 2.05 to 2.30 Å. At a charge of −1, with two unpaired electrons and 77% of the atoms' spin on one Nb, it has 7 O at 2.11 to 2.30 Å, where Zr had 7 O at 2.05 to 2.30 Å.", "The defect's own relaxation in DD-RSH-CAM gained 0.02 eV at +1, 0.01 eV at 0, 0.04 eV at −1 and 0.42 eV at −3.", "At a charge of 0 the defect can capture a hole from the valence-band top, which frees 4.39 eV. The atoms then move, by 1.3 amu^½ Å in mass-weighted distance, and give 1.00 eV to phonons, so the emission peaks at 3.38 eV. Of that relaxation, 0.36 eV is the correction for the cell's size, mostly for the ions' polarisation beyond it. The motion and its forces are only those within the cell. By the forces that set off that motion, the phonons' mean energy is 81 meV, and so the Huang–Rhys factor is 12. That makes the band 0.67 eV wide at half its height in the cold, and 0.70 eV at 300 K. The two states' parabolas cross 2.8 eV up, which is the classical barrier to capture without light. Any error in DD-RSH-CAM's gap passes into these energies. Stiff modes rule the phonons' mean energy, so the Huang–Rhys factor is a lower bound. This isn't the light of a transition within Nb's own d or f shells, which wasn't calculated. This hybrid's light, as it's calculated here, wasn't checked against measurement.", "Where Nb has a partly filled d or f shell, its levels are less sure, since its starting structures and spins come from semilocal functionals, and a hybrid too can misplace such a shell."]}, "run_times": ["HSE06 single point, with a search for lower states, in our DFT code (72 atoms): 295 s on 8 vCPUs (AMD EPYC).", "HSE06 relaxation, with a search for lower states, in our DFT code, 2 runs (72 atoms): 188 to 1,530 s each on 8 vCPUs (AMD EPYC, Intel Xeon).", "HSE06 band edges of the host in our DFT code (12 atoms): 12 s on 16 vCPUs (AMD EPYC).", "HSE06 relaxation of the host's own cell in our DFT code (12 atoms): 41 s on 8 vCPUs (AMD EPYC).", "HSE06 band edges of the host in our DFT code (12 atoms): 31 s on 8 vCPUs (Intel Xeon).", "HSE06 relaxation, with a search for lower states, in our DFT code, 3 runs (72 atoms): 15 to 25 s each on one H200.", "DD-RSH-CAM single point, with a search for lower states, in our DFT code (72 atoms): 439 s on 8 vCPUs (AMD EPYC).", "DD-RSH-CAM relaxation, with a search for lower states, in our DFT code, 2 runs (72 atoms): 479 to 3,965 s each on 8 vCPUs (AMD EPYC, Intel Xeon).", "DD-RSH-CAM band edges of the host in our DFT code (12 atoms): 20 s on 16 vCPUs (AMD EPYC).", "DD-RSH-CAM relaxation of the host's own cell in our DFT code (12 atoms): 230 s on 8 vCPUs (Intel Xeon).", "DD-RSH-CAM band edges of the host in our DFT code (12 atoms): 51 s on 8 vCPUs (AMD EPYC).", "DD-RSH-CAM relaxation, with a search for lower states, in our DFT code, 3 runs (72 atoms): 26 to 41 s each on one H200.", "HSE06 single point, with a search for lower states, in our DFT code (72 atoms): 14 s on one H200.", "DD-RSH-CAM single point, with a search for lower states, in our DFT code (72 atoms): 12 s on one H200.", "HSE06 single point of a reference in our DFT code, 2 runs (1 to 2 atoms): 20 to 41 s each on 8 vCPUs (AMD EPYC).", "r²SCAN single point, with a search for lower states, in our DFT code, 4 runs (72 atoms): 36 to 99 s each on 8 vCPUs (AMD EPYC, Intel Xeon).", "r²SCAN single point of a reference in our DFT code, 2 runs (1 to 2 atoms): 5 to 8 s each on 8 vCPUs (AMD EPYC).", "G₀W₀ of the host in our DFT code (12 atoms): 22 s on 16 vCPUs (AMD EPYC).", "G₀W₀ of a doped supercell in our DFT code (72 atoms): 68 s on 16 vCPUs (Intel Xeon)."]}